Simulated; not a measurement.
{"material": "amorphous Sb₅Se₇₂Te₂₃", "family": "infrared chalcogenide glasses", "design": {"base": "Se", "second": "Te", "second_percent": 23, "third": "Sb", "third_percent": 5, "fourth": null, "fourth_percent": 0}, "nominal_atomic_percent": {"Sb": 5.0, "Se": 72.0, "Te": 23.0}, "method": "One cell of this glass. A learned potential (a NEP) made a melt of about 100 atoms at 1400 K. The DFT code then cooled it on r²SCAN+rVV10's own forces, from 1200 to 300 K at 14 K/ps under 0.3 GPa, at Γ, with large-core PAW datasets, a cutoff of 300 eV, a smearing of 0.15 eV, steps of 10 fs and a loose convergence of the electrons. It then relaxed the atoms and the volume at 0 K, with its usual datasets. One cell's values scatter about the glass's. The load was chosen to bring six trial glasses near their measured densities when a learned potential cooled them. So fast a quench leaves more disorder than a real glass has, and the composition may really crystallise or unmix. The DFT code calculated the cells in r²SCAN+rVV10 at Γ, without spin. A cell counts as relaxed if no force is over 0.15 eV/Å. A learned potential proposes how the ions follow a strain or a field, and directions in which it slides are pinned. That can leave one cell's modulus a fifth too high. The moduli are Voigt's averages, an upper bound. Neighbours are counted within 0.4 Å of the sum of their covalent radii but not across four-membered rings, and their means are over the atoms. The mean bond length averages each kind of bond's median. The formation energy is from the elements' crystals, in the same build and at the same cutoff but on their own k-meshes, with no correction. The electrons' responses are plain r²SCAN's. ε∞ and the Born charges are by perturbation theory, on a shifted 2×2×2 mesh. The spectrum is the DFT code's, of independent electrons on a 2×2×2 mesh, with the empty bands raised by HSE06's shift. Tauc's line is fitted where α is 100,000 to 400,000 per cm. The index is at 1550 nm, from that spectrum alone. The index leaves out the defects' absorption, below the Tauc gap or under 0.25 eV in r²SCAN. From that cut up to the foot of the range of Tauc's fit, or to 0.2 eV above the cut if that is higher, ε₂ is capped by a curve of Tauc's form, (1 − cut/E)², which is scaled to meet the spectrum there, so that ε₂ falls to zero with no step. That shape is a choice. The cut, and the share of ε₂ that the cap keeps, are the whole glass's. A nearly gapless cell's index can be a fifth from the others'.", "check_against_measurements": "None of these values has been checked against measurements.", "atoms_in_the_cell": {"Sb": 4, "Se": 71, "Te": 23}, "density_g_per_cm3": 4.6, "youngs_modulus_gpa": null, "mean_coordination": 2.061, "mean_bond_length_angstrom": 2.489, "formation_energy_ev_per_atom": 0.066, "static_dielectric_constant": 11.299, "refractive_index": 2.916, "tauc_gap_ev": 1.318, "bulk_modulus_gpa": null, "shear_modulus_gpa": null, "electronic_dielectric_constant": 8.484, "hse06_gap_between_levels_at_gamma_ev": 1.51, "failures": [], "structure_relaxed_by_dft": {"cubic_cell_side_angstrom": 14.827, "positions_angstrom": {"Sb": [[6.06, 3.717, 7.854], [0.343, 2.719, 4.974], [1.895, 6.187, 5.45], [7.987, 1.351, 10.056]], "Se": [[12.034, 12.23, 12.407], [6.094, 8.874, 2.339], [1.226, 4.614, 7.416], [1.028, 11.555, 13.804], [14.104, 0.772, 11.775], [6.016, 11.468, 4.812], [14.539, 11.421, 0.95], [0.545, 9.621, 2.171], [8.431, 3.68, 8.905], [5.161, 3.59, 10.279], [3.856, 8.913, 1.499], [12.146, 11.813, 5.406], [5.961, 7.807, 4.378], [9.068, 12.519, 10.423], [7.202, 6.422, 10.949], [10.523, 5.651, 1.846], [8.826, 8.447, 0.243], [9.151, 5.588, 5.672], [5.153, 1.631, 13.48], [8.929, 14.808, 8.011], [14.256, 10.946, 5.955], [9.196, 0.189, 3.278], [13.133, 7.131, 14.439], [9.922, 7.787, 6.484], [9.65, 1.775, 6.585], [5.521, 0.906, 2.292], [10.762, 9.016, 12.185], [9.4, 2.192, 2.071], [2.328, 12.801, 10.555], [0.657, 1.721, 13.452], [7.578, 3.291, 3.128], [11.753, 11.338, 3.173], [3.947, 4.671, 4.789], [11.442, 8.884, 3.067], [10.445, 1.169, 10.877], [5.8, 12.448, 8.374], [12.318, 13.732, 8.92], [10.758, 0.407, 5.02], [7.231, 9.464, 13.492], [12.491, 9.384, 13.665], [4.302, 0.568, 8.384], [3.567, 6.602, 2.231], [4.279, 2.203, 0.793], [0.213, 8.665, 11.015], [12.41, 5.178, 11.297], [0.941, 12.38, 4.829], [2.484, 8.694, 11.569], [0.177, 5.105, 3.87], [6.842, 5.682, 0.213], [9.796, 10.566, 0.526], [2.488, 10.058, 8.059], [2.522, 13.347, 14.109], [13.858, 5.464, 7.96], [0.875, 1.365, 2.792], [3.209, 6.696, 10.516], [12.823, 13.727, 14.096], [13.55, 1.021, 1.87], [7.304, 7.342, 8.786], [7.944, 4.374, 13.506], [3.313, 2.164, 9.802], [5.636, 6.289, 7.487], [7.435, 2.008, 13.705], [3.35, 4.666, 13.75], [12.839, 3.096, 1.137], [14.365, 3.639, 14.083], [8.182, 11.951, 1.57], [10.778, 14.8, 14.544], [1.909, 12.356, 8.315], [0.685, 1.151, 8.235], [5.711, 11.728, 12.181], [5.936, 9.565, 6.105]], "Te": [[12.122, 8.046, 5.308], [13.606, 12.006, 10.443], [4.596, 12.438, 0.481], [10.87, 2.131, 13.188], [11.299, 5.669, 13.617], [4.808, 13.697, 10.423], [11.244, 4.442, 4.887], [0.383, 8.737, 8.422], [1.835, 5.362, 0.899], [7.539, 10.873, 9.375], [14.181, 2.527, 9.92], [1.886, 4.873, 11.699], [8.509, 11.716, 4.111], [5.654, 7.768, 12.485], [3.133, 2.335, 5.374], [4.064, 13.695, 2.852], [12.192, 3.496, 7.305], [8.19, 5.76, 2.544], [13.745, 14.547, 7.048], [7.701, 13.138, 12.663], [2.396, 10.606, 3.637], [11.835, 8.933, 9.84], [11.064, 6.31, 9.452]]}}, "notes_on_the_results": {"why_null": "Values of youngs_modulus_gpa, bulk_modulus_gpa and shear_modulus_gpa that aren't known to be sound are left out."}, "run_times": ["melt and quench on a learned NEP in LAMMPS, and an anneal on PET-MAD-S 1.6, of which only 4 hot melts are used here, 6 runs (98 to 102 atoms): 835 to 1,178 s each on 4 vCPUs (AMD EPYC).", "r²SCAN+rVV10 dynamics in the DFT code, for one of a quench's four stages, 16 runs (98 to 102 atoms): 206 to 347 s each on one H100.", "r²SCAN+rVV10 relaxation, 4 runs (98 to 102 atoms): 143 to 683 s each on 8 vCPUs (AMD EPYC, Intel Xeon).", "r²SCAN optical spectrum and HSE06 levels in the DFT code, 4 runs (98 to 102 atoms): 150 to 195 s each on 16 vCPUs (AMD EPYC).", "r²SCAN+rVV10 elastic constants in the DFT code, with the ions' moves proposed by the learned potential PET-MAD-S 1.6, 4 runs (98 to 102 atoms): 282 to 506 s each on 16 vCPUs (AMD EPYC).", "r²SCAN response to a field in the DFT code, 4 runs (98 to 102 atoms): 20 to 32 s each on one H100.", "r²SCAN+rVV10 force constants in the DFT code, along moves proposed by the learned potential PET-MAD-S 1.6, 4 runs (98 to 102 atoms): 149 to 344 s each on 16 vCPUs (AMD EPYC, Intel Xeon)."]}